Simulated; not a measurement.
{"formula": "CuScSnSe2S", "space_group": "Cmcm", "property": "electronic permittivity and Born charges", "method": {"name": "HSE06 perturbation theory, with the ions held, on the structure from r²SCAN", "program": "dft", "known_error": "In our tests of HSE06 on 19 crystals without moments, the electronic permittivity was typically 2% from the measured one, and at worst 35% too low."}, "notes": ["The indices and the reflectance, at normal incidence, hold well below the gap and above the vibrations, and the polarisability is by Clausius and Mossotti's relation. A single permittivity is a mean over directions, and the single index and the reflectance follow from the mean electronic permittivity. The principal indices are listed lowest first, and the birefringence is their spread.", "Tensors have x along a and y in the plane of a and b, and a Born tensor is that of the atom at its site's listed position, with a row for each direction of the field.", "The values leave out spin–orbit coupling.", "The remaining notes are on the crystal's structure and ground state.", "r²SCAN puts Cu's and Ag's filled d levels too high, so such a compound's gap is typically 0.6 to 1.1 eV too narrow, and can close."], "caution": "Some of these results are doubtful; see the notes after them.", "values": {"electronic_permittivity": 11.6, "refractive_index": 3.41, "principal_refractive_indices": [3.388, 3.409, 3.44], "birefringence": 0.053, "reflectance_below_the_gap": 0.299, "electronic_polarisability_Å3_per_formula_unit": 23.3, "electronic_permittivity_tensor": [[11.6, 0, 0], [0, 11.5, 0], [0, 0, 11.8]], "born_charges_e": [{"site": "Cu", "mean": 0.73, "tensor": [[0.65, 0, 0], [0, 1.01, 0], [0, 0, 0.51]]}, {"site": "Sc", "mean": 4.18, "tensor": [[4.5, 0, 0], [0, 3.78, 0.51], [0, -0.62, 4.25]]}, {"site": "Sn", "mean": 5.02, "tensor": [[5.05, 0, 0], [0, 4.99, 0], [0, 0, 5.02]]}, {"site": "Se", "mean": -3.35, "tensor": [[-3.62, 0, 0], [0, -3.36, 0.4], [0, 0.93, -3.07]]}, {"site": "S", "mean": -3.23, "tensor": [[-2.97, 0, 0], [0, -3.08, 0], [0, 0, -3.64]]}]}, "structure": {"cell": {"a": 3.887, "b": 13.186, "c": 9.775}, "sites": [["Cu", "4c", 0, 0.4755, 0.25], ["Sc", "4a", 0, 0, 0], ["Sn", "4c", 0, 0.7403, 0.25], ["Se", "8f", 0, 0.3604, 0.0574], ["S", "4c", 0, 0.0724, 0.25]], "relaxed_in": "r²SCAN", "starting_structure": "a calculated one from the Open Quantum Materials Database"}, "ground_state": {"method": "r²SCAN", "program": "dft", "energy_above_hull_meV_per_atom": 61, "magnetic_order": "none"}, "notes_on_the_results": {"notes": ["Those differ slightly, which adds to the error of any difference between the runs, and can by itself fail a check.", "The field's first k-mesh was too coarse, so HSE06's response is from a finer one.", "Where the gap without exact exchange is narrow or closed, as it is here, HSE06's electronic permittivity can be far off.", "The structure's stability wasn't tested in HSE06. In r²SCAN a vibration at Γ is imaginary, at 54i cm⁻¹."]}, "run_times": {"this_property": ["HSE06 single point (12 atoms, 48 k-points): 40 s on 16 vCPUs (Intel Xeon).", "HSE06 DFPT permittivity and Born charges with their ground state (12 atoms, 48 k-points): 33 min on 32 vCPUs (Intel Xeon).", "r²SCAN DFPT permittivity and Born charges with their ground state (12 atoms, 48 k-points): 82 s on 16 vCPUs (AMD EPYC).", "r²SCAN DFPT permittivity and Born charges with their ground state (12 atoms, 96 k-points, further k-points of its own for the field's response): 84 s on 16 vCPUs (Intel Xeon).", "HSE06 DFPT permittivity and Born charges with their ground state (12 atoms, 144 k-points, further k-points of its own for the field's response): 9.4 min on 32 vCPUs (Intel Xeon).", "Together these used 23 vCPU-hours."]}}